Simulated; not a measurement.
{"formula": "GaAl4", "space_group": "R-3m", "property": "optical response and colour of a metal", "method": {"name": "r²SCAN", "program": "dft", "known_error": "In our tests on 21 metals, its reflectance near 633 nm missed the measured one by 4 percentage points in the median, but by 19 to 28 in copper, TiN and AuAl₂, and in an earlier test by 38 in VN."}, "notes": ["The spectrum is that of independent particles, without local fields or spin–orbit coupling. The free electrons' damping isn't calculated, but taken as 0.1 eV. The transitions between bands are smeared by 0.1 eV, and their lifetimes, which would smooth peaks and dips, are left out.", "A reflectance is a flat surface's at normal incidence, and the colour is that of its mirror reflection in daylight. They and ε are means over polarisations. The film is free-standing and has that mean ε, and the sunlight is AM1.5G. The sphere is far smaller than the wavelength, and a value for a range is a mean over photon energy.", "The lowest plasmon is taken as the first energy at which ε₁ rises through zero with an ε₂ under 2, or under 5 if that zero is sharp. The strongest peak of energy loss can lie far higher. Over 8 eV ε₁ often grazes zero, so the plasmon can be many eV wide, and another zero could have counted. Its energy hasn't been tested against measurement."], "structure": {"cell": {"a": 2.846, "c": 34.535}, "sites": [["Ga", "3a", 0, 0, 0], ["Al", "6c", 0, 0, 0.2], ["Al", "6c", 0, 0, 0.4003]], "relaxed_in": "r²SCAN", "starting_structure": "a calculated one from the Alexandria database"}, "values": {"unscreened_plasma_energy_of_free_electrons_eV": 11.54, "least_unscreened_plasma_energy_over_polarisations_eV": 11.42, "polarisation_of_plasmon_and_onset": "none, as they are those of the mean ε", "lowest_plasmon_eV": 15.31, "interband_onset_eV": null, "reflectance_percent": {"450 nm": 91, "550 nm": 90, "633 nm": 89, "650 nm": 89}, "permittivity_at_633_nm": {"ε1": -58, "ε2": 29}, "interband_ε2": {"0.5 eV": 228, "0.75 eV": 80, "1 eV": 35, "1.25 eV": 22, "1.5 eV": 34, "2 eV": 26, "3 eV": 6.5, "5 eV": 1.2}, "plasmonic_quality_−ε1/ε2_at_633_nm": 2.0, "colour_CIELAB": {"L*": 96, "a*": 0, "b*": -1, "C*": 1}, "sunlight_absorbed_by_an_opaque_piece_percent": 9, "daylight_through_a_10_nm_film_percent": 7, "width_of_hyperbolic_range_eV": 0.0, "absorption_of_a_small_sphere_in_water_um2_per_um3": {"400 to 700 nm": 2.4, "700 to 1350 nm": 0.84}, "mean_interband_ε2_from_800_to_2500_nm": 62}, "ground_state": {"method": "r²SCAN", "program": "dft", "energy_above_hull_meV_per_atom": 36, "magnetic_order": "none"}, "notes_on_the_results": {"notes": ["The free electrons' plasma energy is 11.54 eV (11.4 across c and 11.8 along c). With the transitions between bands, the lowest plasmon lies at 15.31 eV, where the mean ε₁ rises through zero and ε₂, with the free electrons' part, is 0.04.", "Up to 8 eV, the mean ε₂ of the transitions between bands has a local peak of 50 at 1.6 eV. It is already over 1 at 0.3 eV, the lowest energy that is looked at, so no onset is given. A clear window, in which it stays under 1 just above the plasmon, is looked for only where the plasmon lies under 5 eV.", "Between 0.5 and 5 eV, a small sphere of it in water absorbs with its most prominent peak at 1.56 eV, where its cross-section for each volume is 1.8 μm² per μm³ and ε is −50 + 48i for the polarisation that absorbs most. By 5 eV that cross-section has risen further, to 19. The sphere's plasmon needs ε₁ near −3.5 and a small ε₂."]}, "run_times": {"this_property": ["r²SCAN single point with independent-particle optics (5 atoms, 675 k-points, 41 bands, k·p interpolation between the k-points): 66 s on 4 vCPUs (AMD EPYC)."]}}